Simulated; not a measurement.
{"formula": "C14H16AuS6", "space_group": "P-1", "property": "orbital make-up of the electronic states", "method": {"name": "r²SCAN+rVV10, with Löwdin's projections of the states", "program": "our DFT code", "known_error": "In our tests on 61 crystals, our DFT code and VASP agreed within 0.05 eV on a centre and 1 point on a share nine times in ten, but another choice of orbitals often changes a share by 10 to 60% of itself, and typically moves a centre by 0.1 eV, or by 0.3 for an early metal's d and 0.7 for a metal's p."}, "notes": ["Our DFT code projects the states on free atoms' orbitals, made orthogonal by Löwdin's method, and our own script averages over energy, so counts and shares are approximate.", "A shell's centre is the mean energy of the middle 80% of its filled states, over all its element's atoms, and its marks are the means around their 10% and 90% points. Its count includes its share of the bonds, so a formally empty shell has one too.", "Energies are from the Fermi level, and states are counted down to −12 eV, or −17 for C 2p and S 3p. A shell may have gaps between its marks, so its centre is a mean and needn't be a level. Weight in a distant band can pull a mark far out, and the centre too.", "Densities of states are of both spins, and are converged to about 5%, except beside narrow peaks and in dips. Those at the Fermi level are averaged over about 0.1 eV, so beside a steep edge they take in its tail.", "The rest of the states lies in shells that aren't named, such as most elements' outer s, or in no orbital, as between the atoms. Most metals' empty p shells aren't projected on, so their neighbours' counts and shares take in part of that weight.", "These states are calculated without spin–orbit coupling, which would split Au 5d."], "structure": {"cell": {"a": 6.016, "b": 7.336, "c": 10.321, "alpha": 99.57, "beta": 98.37, "gamma": 109.12}, "sites": [["Au", "1a", 0, 0, 0], ["C", "2i", 0.1667, 0.951, 0.3903], ["C", "2i", 0.2969, 0.5608, 0.5866], ["C", "2i", 0.3383, 0.9483, 0.3004], ["C", "2i", 0.3672, 0.9521, 0.8221], ["C", "2i", 0.3995, 0.1523, 0.8411], ["C", "2i", 0.5069, 0.6864, 0.7039], ["C", "2i", 0.4829, 0.1049, 0.2586], ["H", "2i", 0.0646, 0.0435, 0.3642], ["H", "2i", 0.0377, 0.8028, 0.3819], ["H", "2i", 0.1262, 0.5594, 0.6117], ["H", "2i", 0.262, 0.0111, 0.4959], ["H", "2i", 0.2904, 0.4081, 0.5624], ["H", "2i", 0.3145, 0.62, 0.4967], ["H", "2i", 0.3228, 0.3156, 0.3201], ["H", "2i", 0.488, 0.6218, 0.792], ["S", "2i", 0.1647, 0.7902, 0.8909], ["S", "2i", 0.2398, 0.2668, 0.9273], ["S", "2i", 0.3807, 0.7294, 0.2392]], "relaxed_in": "r²SCAN+rVV10", "starting_structure": "a measured one from the Crystallography Open Database"}, "values": {"filled_shells": {"Au 5d": {"electrons_per_atom": 9.1, "centre_eV": -5.52, "lower_mark_eV": -7.6, "upper_mark_eV": -3.7}, "C 2p": {"electrons_per_atom": 3.2, "centre_eV": null, "lower_mark_eV": null, "upper_mark_eV": -2.7}, "H 1s": {"electrons_per_atom": 0.7, "centre_eV": -5.84, "lower_mark_eV": -9.8, "upper_mark_eV": -3.8}, "S 3p": {"electrons_per_atom": 4.1, "centre_eV": -4.1, "lower_mark_eV": -8.4, "upper_mark_eV": -1.3}}, "states_at_the_fermi_level_per_eV_per_atom": 0.059, "mean_states_per_eV_per_atom_in_ranges_from_the_fermi_level": {"−1.5 to 0 eV": 0.13, "−0.3 to 0 eV": 0.065, "0 to 0.3 eV": 0.087, "0 to 1.5 eV": 0.054}, "shares_at_the_fermi_level_percent": {"S 3p": 56, "C 2p": 37, "Au 5d": 3, "H 1s": 2, "the rest": 2}, "states_at_the_fermi_level_per_eV_per_atom_of_its_element": {"Au 5d": 0.067, "C 2p": 0.058, "H 1s": 0.002, "S 3p": 0.2}}, "ground_state": {"method": "r²SCAN+rVV10", "program": "our DFT code", "energy_above_hull_meV_per_atom": 110, "magnetic_order": "none"}, "notes_on_the_results": {"notes": ["Part of C 2p lies far down, among the s bands, which pull its lower mark down to −12.8 eV, and can pull its centre too, which comes out at −6.43 eV, so neither is given as a value.", "Within 1.5 eV of the Fermi level the density of states, per eV and atom and averaged over about 0.1 eV, is highest (0.30) at −1.25 eV. It stays above half of that from −1.38 to −1.02 eV. Within 1.5 eV of the Fermi level it is lowest (0.000) at the upper end of that range.", "The remaining notes are on the crystal's structure and ground state.", "Its volume ends 6% smaller than in the measured structure from which it began. The calculation leaves out thermal and zero-point expansion.", "The ground state's Fermi level lies about 0.3 eV below a gap of about 0.4 eV, with 1 hole between them for every 37 atoms."]}, "run_times": {"this_property": ["Our DFT code, r²SCAN+rVV10 single point with density of states (37 atoms, 168 k-points, 840-point k-mesh for the density of states): 2.3 min on 16 vCPUs (AMD EPYC)."]}}